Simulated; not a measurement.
{"material": "amorphous Hf₅₇W₃₀La₈Ta₅ oxide", "family": "optical oxide films and glasses", "design": {"base": "Hf", "second": "W", "second_percent": 30, "third": "La", "third_percent": 8, "fourth": "Ta", "fourth_percent": 5}, "nominal_atomic_percent": {"Hf": 17.35, "La": 2.44, "O": 69.56, "Ta": 1.52, "W": 9.13}, "method": "The learned potential PET-MAD-S 1.6 cooled 6 melts of about 99 atoms (starting temperature 4300 to 4500 K) at 95 to 99 K/ps, with its pressure corrected to DFT's, to 45% of their starting temperature, and then to 300 K in a few ps. r²SCAN+rVV10 then relaxed each glass's atoms and volume at 0 K. Springs kept the hot anions from pairing. So fast a quench leaves more disorder than a real glass has, and the composition may really crystallise or unmix. VASP then calculated the cells in r²SCAN+rVV10 at one k-point, without spin. A cell counts as relaxed if no force is over 0.15 eV/Å. A learned potential proposes how the ions follow a strain or a field, and directions in which it slides are pinned. That can leave one cell's modulus a fifth too high. The moduli are Voigt's averages, an upper bound. Neighbours are counted within 1.32 times the cation's usual distance to its three nearest anions, and their means are over the cations. The mean bond length averages each kind of bond's median. The formation energy is from the elements' crystals and molecules, whose runs had their own cutoff and k-meshes, with no correction. The electrons' responses are plain r²SCAN's. The spectrum is of independent electrons on a finer mesh, with the empty bands raised by HSE06's shift. Tauc's line is fitted where α is 30,000 to 200,000 per cm, and no gap is given where it ends well below the cells' lowest transitions. The index is at 633 nm, from ε∞ in a finite field, with that spectrum's dispersion.", "check_against_measurements": {"summary": "Against measurements on dense films and bulk glasses of oxides and oxynitrides, this method's mean error, and its root-mean-square error in a change, were: density 1% low and 5% (45 cases); Young's modulus 18% low and 21% (29 cases); index 1% high and 3% (34 cases); dielectric constant κ 3% low and 37% (76 cases); Tauc gap 13% low and 23% (31 cases, and 1 with no value). Over amorphous materials of all sorts, they were 1% high and 2% for 50 bond lengths, and 1% high and 13% for 53 coordination numbers. No formation energy or thermal conductivity was compared.", "properties": {"density": {"bar": "met", "least_change_taken_as_resolved": "12%"}, "Young's modulus": {"bar": "missed, with an error in a change of 21% (23% among films), against a bar of 11% and 64% for predicting no change", "least_change_taken_as_resolved": "26%"}, "refractive index": {"bar": "missed, with an error in a change of 4.1% among films, against a bar of 3.5% and 19% for predicting no change", "least_change_taken_as_resolved": "7%"}, "dielectric constant κ": {"bar": "missed, with an error in a change of 37% (45% among films), against a bar of 15% and 90% for predicting no change", "least_change_taken_as_resolved": "57%"}, "Tauc gap": {"bar": "missed, with an error in a change of 23%, against a bar of 9% and 39% for predicting no change", "least_change_taken_as_resolved": "26%"}, "mean bond length": {"bar": "missed, with an error in a change of 2.7% among films, against a bar of 2% and 22% for predicting no change", "least_change_taken_as_resolved": "4%"}, "mean coordination number": {"bar": "missed, with an error in a change of 13% (15% among films), against a bar of 10% and 69% for predicting no change", "least_change_taken_as_resolved": "17%"}}}, "density_g_per_cm3": {"mean": 7.6, "standard_error": 0.174, "cells": 6}, "youngs_modulus_gpa": {"mean": 87.913, "standard_error": 7.519, "cells": 6}, "refractive_index": {"mean": 2.036, "standard_error": 0.023, "cells": 4}, "static_dielectric_constant": {"mean": 16.129, "standard_error": 1.189, "cells": 4}, "tauc_gap_ev": {"mean": 4.338, "standard_error": 0.121, "cells": 4}, "mean_coordination": {"mean": 5.994, "standard_error": 0.085, "cells": 6}, "mean_bond_length_angstrom": {"mean": 2.072, "standard_error": 0.008, "cells": 6}, "formation_energy_ev_per_atom": {"mean": -3.155, "standard_error": 0.011, "cells": 6}, "reuss_lower_bound_on_youngs_modulus_gpa": 79.985, "neighbours": {"Hf": {"O": {"number": 6.204, "median_distance_angstrom": 2.093}}, "La": {"O": {"number": 7.933, "median_distance_angstrom": 2.528}}, "O": {"Hf": {"number": 1.547, "median_distance_angstrom": 2.093}, "La": {"number": 0.288, "median_distance_angstrom": 2.528}, "Ta": {"number": 0.119, "median_distance_angstrom": 1.977}, "W": {"number": 0.673, "median_distance_angstrom": 1.847}}, "Ta": {"O": {"number": 5.444, "median_distance_angstrom": 1.977}}, "W": {"O": {"number": 5.148, "median_distance_angstrom": 1.847}}}, "spectrum": {"note": "Near and below the gap it includes the defect states that so fast a quench leaves.", "photon_energy_ev": [3.3, 3.8, 4.3, 4.8, 5.3, 5.8, 6.3, 6.8, 7.3], "epsilon_2": [0.0, 0.006, 0.043, 0.385, 1.447, 2.597, 3.299, 3.694, 4.135]}, "notes_on_the_results": {"remarks": ["Cell 1's response to a field is kept, but is doubtful. ", "Cell 3's response to a field is kept, but is doubtful. ", "HSE06's highest filled and lowest empty levels at Γ, which may be a defect's, lie 4.39, 3.58, 4.15, 4.04 eV apart in the cells. It puts the six levels on each side of the gap 1.06 eV further apart, on average, than r²SCAN does.", "Tauc's line is fitted to the cells' mean r²SCAN spectrum of independent electrons, raised by that much, where α is 30,000 to 200,000 cm⁻¹. α first reaches 10,000 cm⁻¹ at 4.45 eV and 100,000 cm⁻¹ at 5.15 eV.", "The cells' own indices are 1.974, 2.045, 2.037, 2.087, and those cells' mean density is 7.794 g/cm³."]}, "run_times": ["melt and quench on the learned potential PET-MAD-S 1.6 (with VASP's single points, to correct its pressure), 6 runs (98 to 101 atoms): 6,732 to 13,010 s each on 4 vCPUs (AMD EPYC).", "r²SCAN+rVV10 relaxation in VASP, 6 runs (98 to 101 atoms): 915 to 8,811 s each on 16 vCPUs (AMD EPYC, Intel Xeon).", "r²SCAN response to a field in VASP, 4 runs (98 to 101 atoms): 4,141 to 4,626 s each on 16 vCPUs (AMD EPYC).", "a step, with no result, 2 runs: 5,800 to 7,852 s each on 16 vCPUs (AMD EPYC).", "r²SCAN+rVV10 force constants in VASP, 4 runs (98 to 101 atoms): 765 to 1,305 s each on 16 vCPUs (AMD EPYC, Intel Xeon).", "r²SCAN+rVV10 elastic constants in VASP, 6 runs (98 to 101 atoms): 1,422 to 5,495 s each on 16 vCPUs (AMD EPYC).", "HSE06 levels in VASP, 4 runs (98 to 101 atoms): 323 to 431 s each on 16 vCPUs (AMD EPYC, Intel Xeon).", "r²SCAN optical spectrum in VASP, 4 runs (98 to 101 atoms): 653 to 1,266 s each on 16 vCPUs (AMD EPYC, Intel Xeon)."]}